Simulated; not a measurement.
{"formula": "Mg2ZnTe3", "space_group": "Cc", "property": "second-order optical susceptibility", "method": {"name": "r²SCAN perturbation theory to third order, for the electrons at low frequency with the ions held, on the structure from r²SCAN+rVV10", "program": "The DFT code, with our own scripts for the figures over directions", "known_error": "In our tests on 17 crystals with gaps over 1.5 eV in r²SCAN, a main entry was typically 15% from the one measured with infrared light and at worst 3 times it, in NaNO₂, and small entries were far rougher."}, "notes": ["The response has local fields but no excitons, and keeps r²SCAN's own gap, which is about 2.7 eV on its k-mesh, though a mesh can miss the band edges.", "d is half of χ⁽²⁾, in Voigt's notation with x along a, y along b and z normal to both. Symmetry, and Kleinman's at low frequency, gives the entries that aren't listed, and all change sign in the inverted crystal.", "A powder's d is Kurtz and Perry's root mean square over orientations, which ignores phase matching. The largest d is a size, without its sign.", "The values leave out spin–orbit coupling.", "The remaining notes are on the crystal's structure and ground state.", "The gap in r²SCAN+rVV10 is typically 20 to 30% too narrow, by our tests.", "With spin–orbit coupling a gap in r²SCAN+rVV10 is usually too narrow, so it needn't be nearer the real one than the gap without."], "values": {"powder_d_pm_per_V": 16.4, "largest_d_with_pump_and_harmonic_polarised_alike_pm_per_V": 23.4, "light_polarised_for_that_d": "along z", "d_pm_per_V": {"d33": -23.4, "d12": -15.6, "d11": 15.5, "d32": 11.4, "d31": 10.6, "d13": -0.18}, "refractive_indices_for_light_polarised": {"at θ = 69° from z and φ = 0° from x": 2.395, "along b": 2.395, "at θ = 21° from z and φ = 180° from x": 2.409}, "miller_ratio_pm_per_V": 0.152}, "structure": {"cell": {"a": 7.737, "b": 13.444, "c": 7.714, "beta": 109.17}, "sites": [["Mg", "4a", 0, 0.0841, 0], ["Mg", "4a", 0.0006, 0.253, 0.5006], ["Zn", "4a", 0.0012, 0.4199, 0.0014], ["Te", "4a", 0.3633, 0.4159, 0.1189], ["Te", "4a", 0.3799, 0.2421, 0.6199], ["Te", "4a", 0.3824, 0.077, 0.1364]], "relaxed_in": "r²SCAN+rVV10", "starting_structure": "a calculated one from the Alexandria database"}, "ground_state": {"method": "r²SCAN+rVV10", "program": "dft", "energy_above_hull_meV_per_atom": 14, "magnetic_order": "none"}, "notes_on_the_results": {"notes": ["Miller's ratio is the powder's d over the cube of the mean linear susceptibility. The run bounds its own numerical error at 0.02 pm/V in an entry of d."]}, "run_times": {"this_property": ["r²SCAN DFPT Raman tensors and χ⁽²⁾ with their ground state (12 atoms, 3×3×3 k-mesh, 5×5×5 k-mesh for the density and further k-points of its own for the field's response): 9.3 min on 16 vCPUs (AMD EPYC)."]}}